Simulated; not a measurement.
{"formula": "TaV2Rh", "space_group": "P4_2/mmc", "property": "optical response and colour of a metal", "method": {"name": "r²SCAN", "program": "dft", "known_error": "In our tests on 21 metals, its reflectance near 633 nm missed the measured one by 4 percentage points in the median, but by 19 to 28 in copper, TiN and AuAl₂, and in an earlier test by 38 in VN."}, "notes": ["The spectrum is that of independent particles, without local fields or spin–orbit coupling. The free electrons' damping isn't calculated, but taken as 0.1 eV. The transitions between bands are smeared by 0.1 eV, and their lifetimes, which would smooth peaks and dips, are left out.", "A reflectance is a flat surface's at normal incidence, and the colour is that of its mirror reflection in daylight. They and ε are means over polarisations. The film is free-standing and has that mean ε, and the sunlight is AM1.5G. The sphere is far smaller than the wavelength, and a value for a range is a mean over photon energy.", "The lowest plasmon is taken as the first energy at which ε₁ rises through zero with an ε₂ under 2, or under 5 if that zero is sharp. The strongest peak of energy loss can lie far higher. Over 8 eV ε₁ often grazes zero, so the plasmon can be many eV wide, and another zero could have counted. Its energy hasn't been tested against measurement."], "values": {"unscreened_plasma_energy_of_free_electrons_eV": 3.49, "least_unscreened_plasma_energy_over_polarisations_eV": 3.43, "polarisation_of_plasmon_and_onset": "none, as they are those of the mean ε", "lowest_plasmon_eV": 10.57, "interband_onset_eV": null, "reflectance_percent": {"450 nm": 62, "550 nm": 69, "633 nm": 69, "650 nm": 69}, "permittivity_at_633_nm": {"ε1": -9.5, "ε2": 43}, "interband_ε2": {"0.5 eV": 115, "0.75 eV": 82, "1 eV": 53, "1.25 eV": 55, "1.5 eV": 59, "2 eV": 42, "3 eV": 18, "5 eV": 11}, "plasmonic_quality_−ε1/ε2_at_633_nm": 0.22, "colour_CIELAB": {"L*": 86, "a*": -2, "b*": 6, "C*": 6}, "sunlight_absorbed_by_an_opaque_piece_percent": 33, "daylight_through_a_10_nm_film_percent": 12, "width_of_hyperbolic_range_eV": 0.0, "absorption_of_a_small_sphere_in_water_um2_per_um3": {"400 to 700 nm": 10, "700 to 1350 nm": 2.6}, "mean_interband_ε2_from_800_to_2500_nm": 68}, "structure": {"cell": {"a": 4.842, "c": 5.021}, "sites": [["Ta", "2e", 0, 0, 0.25], ["V", "4k", 0.2517, 0.5, 0.5], ["Rh", "2c", 0, 0.5, 0]], "relaxed_in": "r²SCAN", "starting_structure": "a calculated one from the Open Quantum Materials Database"}, "ground_state": {"method": "r²SCAN", "program": "dft", "energy_above_hull_meV_per_atom": 79, "magnetic_order": "none"}, "notes_on_the_results": {"notes": ["The free electrons' plasma energy is 3.49 eV (3.4 across c and 3.6 along c). The mean ε₁ first rises through zero at 0.30 eV, but with an ε₂ of 134 that is too damped to count as a plasmon. The lowest zero that is sharp, or has little loss, is the plasmon at 10.57 eV.", "Up to 8 eV, the mean ε₂ of the transitions between bands has a local peak of 117 at 0.5 eV. It is already over 1 at 0.3 eV, the lowest energy that is looked at, so no onset is given. A clear window, in which it stays under 1 just above the plasmon, is looked for only where the plasmon lies under 5 eV.", "At 633 nm, depending on the polarisation, it reflects 68% across c and 70% along c, a contrast of 2 points.", "The absorption of a small sphere of it in water has no strong, clear peak between 0.5 and 5 eV, but rises to 48 μm² per μm³ by 5 eV. The sphere's plasmon needs ε₁ near −3.5 and a small ε₂.", "From 0.52 eV to 0.96 eV, ε₁ is negative for one polarisation and positive for another, and that is the widest of several such stretches. But to count as hyperbolic it has to be larger in size than ε₂ in both, and no such range is 0.05 eV wide. Within that stretch it comes nearest at 0.64 eV, where ε is 14 + 94i across c and −15 + 110i along c."]}, "run_times": {"this_property": ["r²SCAN single point with independent-particle optics (8 atoms, 490 k-points, 245-point k-mesh for the optics, 134 bands, k·p interpolation between the k-points): 91 s on 4 vCPUs (Intel Xeon)."]}}